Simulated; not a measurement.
{"formula": "V2InC", "space_group": "P6_3/mmc", "property": "orbital make-up of the electronic states", "method": {"name": "r²SCAN, with Löwdin's projections of the states", "program": "our DFT code", "known_error": "In our tests on 61 crystals, our DFT code and VASP agreed within 0.05 eV on a centre and 1 point on a share nine times in ten, but another choice of orbitals often changes a share by 10 to 60% of itself, and typically moves a centre by 0.1 eV, or by 0.3 for an early metal's d and 0.7 for a metal's p."}, "notes": ["Our DFT code projects the states on free atoms' orbitals, made orthogonal by Löwdin's method, and our own script averages over energy, so counts and shares are approximate.", "A shell's centre is the mean energy of the middle 80% of its filled states, over all its element's atoms, and its marks are the means around their 10% and 90% points. Its count includes its share of the bonds, so a formally empty shell has one too.", "Energies are from the Fermi level, and states are counted down to −17 eV. A shell may have gaps between its marks, so its centre is a mean and needn't be a level. Weight in a distant band can pull a mark far out, and the centre too.", "Densities of states are of both spins, and are converged to about 5%, except beside narrow peaks and in dips. Those at the Fermi level are averaged over about 0.1 eV, so beside a steep edge they take in its tail.", "The rest of the states lies in shells that aren't named, such as most elements' outer s, or in no orbital, as between the atoms. Most metals' empty p shells aren't projected on, so their neighbours' counts and shares take in part of that weight.", "These states are calculated without spin–orbit coupling, which would split In 5p."], "structure": {"cell": {"a": 3.007, "c": 13.527}, "sites": [["V", "4f", "1/3", "2/3", 0.5776], ["In", "2c", "1/3", "2/3", 0.25], ["C", "2a", 0, 0, 0]], "relaxed_in": "r²SCAN", "starting_structure": "a calculated one from the Materials Project"}, "values": {"filled_shells": {"V 3d": {"electrons_per_atom": 3.9, "centre_eV": -2.51, "lower_mark_eV": -6.3, "upper_mark_eV": -0.4}, "In 5s": {"electrons_per_atom": 1.1, "centre_eV": -6.19, "lower_mark_eV": -9.6, "upper_mark_eV": -2.5}, "In 5p": {"electrons_per_atom": 2.3, "centre_eV": -3.72, "lower_mark_eV": null, "upper_mark_eV": -1.5}, "C 2p": {"electrons_per_atom": 3.3, "centre_eV": -4.6, "lower_mark_eV": -6.0, "upper_mark_eV": -3.6}}, "states_at_the_fermi_level_per_eV_per_atom": 0.6, "mean_states_per_eV_per_atom_in_ranges_from_the_fermi_level": {"−1.5 to 0 eV": 0.47, "−0.3 to 0 eV": 0.66, "0 to 0.3 eV": 0.65, "0 to 1.5 eV": 0.9}, "shares_at_the_fermi_level_percent": {"V 3d": 87, "In 5p": 7, "C 2p": 2, "the rest": 3}, "states_at_the_fermi_level_per_eV_per_atom_of_its_element": {"V 3d": 1.05, "In 5s": 0.007, "In 5p": 0.17, "C 2p": 0.056}}, "ground_state": {"method": "r²SCAN", "program": "our DFT code", "energy_above_hull_meV_per_atom": 0, "magnetic_order": "none"}, "notes_on_the_results": {"notes": ["Part of In 5p lies far down, among the s bands, which pull its lower mark down to −8.3 eV, so that isn't given as a value.", "Within 1.5 eV of the Fermi level the density of states, per eV and atom and averaged over about 0.1 eV, is highest (1.46) at the upper end of that range. Within 1.5 eV of the Fermi level it is lowest (0.32) at −1.05 eV."]}, "run_times": {"this_property": ["Our DFT code, r²SCAN single point with density of states (8 atoms, 588 k-points, 3,125-point k-mesh for the density of states): 24 s on 4 vCPUs (AMD EPYC)."]}}